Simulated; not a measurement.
{"formula": "Cu6GaO8Br", "space_group": "Fm-3m", "property": "electric field gradients and quadrupole couplings", "method": {"name": "r²SCAN", "program": "dft", "known_error": "In our tests on 74 crystals, none a known magnet or with a U, 83 quadrupole couplings lay typically 10% from the measured ones, but small ones can be far off, and in four salts with nearly degenerate d orbitals Fe's Mössbauer splittings were mostly 1.6 to 3 times too large."}, "notes": ["The gradients are for atoms at rest. Vzz is the tensor's principal value of largest size. A coupling is the size of eQVzz/h, for the isotope's tabulated quadrupole moment Q (Stone, IAEA, INDC(NDS)-0833, 2021).", "The remaining notes are on the crystal's structure and ground state.", "r²SCAN can choose the wrong magnetic order, or give one to a crystal that really has none."], "caution": "The crystal's structure or ground state is in some doubt; see the notes after the results.", "structure": {"cell": {"a": 8.995}, "sites": [["Cu", "24d", 0, 0.25, 0.25], ["Ga", "4a", 0, 0, 0], ["Br", "4b", 0.5, 0.5, 0.5], ["O", "32f", 0.1388, 0.1388, 0.1388]], "relaxed_in": "r²SCAN", "starting_structure": "a guess, made by putting other elements into a structure that a learned potential had relaxed, and scaling its cell"}, "values": {"sites": {"Cu": {"Vzz_1e21_V_per_m2": -7.4, "asymmetry": 0.11, "isotope": "63Cu", "quadrupole_coupling_size_MHz": 39.3, "highest_NQR_line_MHz": 19.7}, "Ga": {"Vzz_1e21_V_per_m2": 3.49, "asymmetry": 0.79, "isotope": "69Ga", "quadrupole_coupling_size_MHz": 14.4, "highest_NQR_line_MHz": 7.92}, "Br": {"Vzz_1e21_V_per_m2": 1.19, "asymmetry": 0.53, "isotope": "79Br", "quadrupole_coupling_size_MHz": 8.87, "highest_NQR_line_MHz": 4.64}, "O": {"Vzz_1e21_V_per_m2": -8.49, "asymmetry": 0.28, "isotope": "17O", "quadrupole_coupling_size_MHz": 5.26, "highest_NQR_line_MHz": 1.55}}}, "ground_state": {"method": "r²SCAN", "program": "dft", "energy_above_hull_meV_per_atom": 0, "magnetic_order": "antiferromagnetic", "kind_of_order_is_decided_in_this_method": false}, "notes_on_the_results": {"notes": ["Among the atoms of Cu, Vzz lies along 6 different directions.", "By Löwdin's projections, Cu's d orbitals hold 9.22 electrons, and dxy + dx²−y² − (dxz + dyz)/2 − dz² is −0.60, with z along the axis of Vzz. These counts move charge from anions to cations, so they compare only between sites with like neighbours, and to about 0.03 electron. A positive imbalance makes Vzz more positive, but uneven p orbitals, which aren't counted, often outweigh it.", "The gradients are those of the magnetic state, whose order, uneven filling of the orbitals or slight distortion can give a site a gradient or an asymmetry that the structure's symmetry forbids. Where it makes a site's atoms differ, the largest is given. Vzz runs from −7.40 to −4.22 at Cu and from −8.49 to −4.23 at O. An NQR line leaves out the hyperfine field of that order, which would split it.", "The remaining notes are on the crystal's structure and ground state.", "In its magnetic order, a distortion strains the crystal by up to 1.3% and shifts atoms by up to 0.08 Å, which is averaged out in the structure that is given.", "Without a U, the gap in r²SCAN of a compound with moments on an open d shell can be several times too narrow."]}, "run_times": {"this_property": ["r²SCAN single point with electric field gradients (32 atoms, 256 k-points, spin-polarised): 4.5 min on 16 vCPUs (Intel Xeon).", "r²SCAN single point (32 atoms, 256 k-points, spin-polarised): 3.9 min on 16 vCPUs (Intel Xeon).", "Together these used 2.2 vCPU-hours."]}}